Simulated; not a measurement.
{"formula": "BaIr2BP", "space_group": "I4mm", "property": "electric field gradients and quadrupole couplings", "method": {"name": "r²SCAN", "program": "dft", "known_error": "These runs use's own PAW data, which differ from the ground state's."}, "notes": ["The gradients are for atoms at rest. Vzz is the tensor's principal value of largest size. A coupling is the size of eQVzz/h, for the isotope's tabulated quadrupole moment Q (Stone, IAEA, INDC(NDS)-0833, 2021).", "Spin–orbit coupling is left out, which can move the gradients at and beside Ir. In our tests it moved some heavy elements' by next to nothing, and Bi's in Bi₂Se₃ by over half."], "caution": "Some of these results are doubtful; see the notes after them.", "structure": {"cell": {"a": 3.941, "c": 12.062}, "sites": [["Ba", "2a", 0, 0, 0], ["Ir", "4b", 0, 0.5, 0.2475], ["B", "2a", 0, 0, 0.6781], ["P", "2a", 0, 0, 0.3515]], "relaxed_in": "r²SCAN", "starting_structure": "a calculated one from the Open Quantum Materials Database"}, "values": {"sites": {"Ba": {"Vzz_1e21_V_per_m2": -14.2, "asymmetry": 0.0, "isotope": "137Ba", "quadrupole_coupling_size_MHz": 81.1, "highest_NQR_line_MHz": 40.5}, "Ir": {"Vzz_1e21_V_per_m2": 15.2, "asymmetry": 0.8, "Vzz_axis": "along c", "isotope": "191Ir", "quadrupole_coupling_size_MHz": 299, "highest_NQR_line_MHz": 165}, "B": {"Vzz_1e21_V_per_m2": 1.16, "asymmetry": 0.0, "isotope": "11B", "quadrupole_coupling_size_MHz": 1.14, "highest_NQR_line_MHz": 0.569}, "P": {"Vzz_1e21_V_per_m2": -3.93, "asymmetry": 0.0}}}, "ground_state": {"method": "r²SCAN", "program": "dft", "energy_above_hull_meV_per_atom": 0, "magnetic_order": "none"}, "notes_on_the_results": {"notes": ["By Löwdin's projections in the DFT code, Ir's d orbitals hold 7.94 electrons, and dxy + dx²−y² − (dxz + dyz)/2 − dz² is −0.29, with z along the axis of Vzz. These counts move charge from anions to cations, so they compare only between sites with like neighbours, and to about 0.03 electron. A positive imbalance makes Vzz more positive, but uneven p orbitals, which aren't counted, often outweigh it.", "The gradient at Ir is less sure than the known error says.", "At Ba, B and P, a coarser mesh of k-points may change the gradient by up to a quarter, or by 0.04 × 10²¹ V/m² where it is small."]}, "run_times": {"this_property": ["r²SCAN single point with electric field gradients (5 atoms, 4,608 k-points): 1.8 min on 4 vCPUs (Intel Xeon).", "r²SCAN single point with electric field gradients on a coarser k-mesh as a check (5 atoms, 2,048 k-points): 19 s on 4 vCPUs (Intel Xeon).", "r²SCAN single point (5 atoms, 972 k-points): 16 s on 4 vCPUs (AMD EPYC).", "Together these used 9.3 vCPU-minutes."]}}